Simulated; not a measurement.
{"formula": "Zn2GaPN4", "space_group": "I-4", "property": "point defect", "of": {"defect": "Ga on Zn's site", "site": ["Zn", "2a", 0, 0, 0]}, "method": {"name": "r²SCAN supercell at one k-point, searched from several starting structures in PBEsol, corrected for its size, and set against HSE06's band edges", "program": "VASP 6.6.1, with our DFT code for the band edges and the permittivity, and pydefect 0.10.1 for the correction", "known_error": "This sort of defect wasn't checked systematically, but donors' levels deeper than 0.1 eV were 0.4 eV from measured ones on average, and anion vacancies' 0.6 eV; formation energies were 0.5 eV off for Schottky and Frenkel pairs, nearly all in halides, and a like calculation of neutral oxygen vacancies was 0.8 eV off."}, "notes": ["Charges from +1 to −1 were calculated, in a supercell of 80 atoms whose images lie 9.6 Å apart. There, at one mean-value k-point, away from Γ, VASP relaxed nine defect structures with PBEsol, and then, with r²SCAN, the best at each charge that the defect held. A relaxation stops, often at its first step in the second functional, once it is predicted to gain under 4 meV more in the first or 8 meV in the second, and that gain is counted. One that runs out of steps may have up to 50 meV left. The size correction (after Kumagai and Oba) uses a static permittivity of 9.9 to 10.0 by axis. Of two sites it is on the one that is lowest at a charge of +1, by 0.27 eV in PBEsol. Its other charges were started only there, and on another site its levels may differ.", "The remaining notes are on the crystal's structure and ground state.", "The gap in r²SCAN is typically 20 to 30% too narrow, by our tests."], "caution": "Some of these results are doubtful; see the notes after them.", "values": {"host_band_gap_eV": 3.88, "stable_charges": [1, 0], "transition_levels": [{"charges": "+1/0", "above_valence_band_eV": 3.84, "below_conduction_band_eV": 0.04, "kind": "shallow donor"}], "formation_energy_with_fermi_level_at_valence_band_top_eV": {"+1": -1.94, "0": 1.9}, "formation_energy_with_fermi_level_in_mid_gap_eV": 0.01, "growth_for_these_energies": {"chemical_potentials_from_elements_at_0_K_eV": {"Ga": -0.39, "Zn": 0.0}, "in_equilibrium_with": ["elemental Zn", "solid GaN from the Materials Project", "solid Zn₃P₂ from the Materials Project"]}}, "structure": {"cell": {"a": 4.471, "c": 8.479}, "sites": [["Zn", "2a", 0, 0, 0], ["Zn", "2c", 0, 0.5, 0.25], ["Ga", "2b", 0, 0, 0.5], ["P", "2d", 0, 0.5, 0.75], ["N", "8g", 0.2047, 0.7216, 0.6363]], "relaxed_in": "r²SCAN", "starting_structure": "a calculated one from the Alexandria database"}, "ground_state": {"method": "r²SCAN", "program": "our DFT code", "energy_above_hull_meV_per_atom": 12, "magnetic_order": "none"}, "notes_on_the_results": {"notes": ["Aligned by the mean electrostatic potential, HSE06's valence-band top lies 0.68 eV below r²SCAN's, and its conduction-band bottom 0.31 eV above r²SCAN's, whose gap is 2.89 eV with the supercell's settings. Unless it is said below, a deep level stays put while those edges move, so its depth changes by that edge's shift.", "The level (+1/0) is shallow: no deeper state of its electron was found by a search that began in PBEsol, and a hydrogen-like model with a calculated band mass of 0.3 free-electron masses binds it by roughly 0.041 eV.", "At a charge of +1, it has 4 N at 1.95 Å, where Zn had 4 N at 2.02 Å.", "By these energies the crystal can't form from N₂ at 1000 K and 1 bar (−1.03 eV for N), so the growth that needs the least of that gas is taken, whether or not it is the best.", "At a charge of −1 the extra electrons spread widely from each of the search's usual starting structures that settled in PBEsol, whose conduction band lies too low. So three distorted starting structures were relaxed again at a k-point where that band lies 0.96 eV higher. The lowest structure that kept those electrons localised was relaxed in r²SCAN at the usual k-point, and kept them there too.", "With the Fermi level at the valence-band top, the formation energy is 6.75 eV at a charge of −1. By these runs that charge is never stable, and in a larger cell the defect may not keep it.", "With the Fermi level less than 1.94 eV above the valence-band top its energy is below zero, so it would form until it had pushed the Fermi level back.", "Only the nearest neighbours are listed, so longer bonds may be left out. HSE06 often makes so wide a gap too narrow, by a few tenths of an eV or, in the widest, by over 2 eV, so levels may lie further from one edge or both than is given, and one just inside the true gap may be missed. The edges' error also passes into the formation energies of charged states, and of those with a shallow or localised carrier.", "The remaining notes are on the crystal's structure and ground state.", "The crystal lies 12 meV per atom above another structure of this formula, one from our own calculations in space group Pc."]}, "run_times": {"this_property": ["Our DFT code, r²SCAN single point (8 atoms, 5×5×5 k-mesh): 6 s on 4 vCPUs (AMD EPYC).", "Our DFT code, HSE06 single point with band energies (8 atoms, 5×5×5 k-mesh, bands at 3 k-points): 32 s on 16 vCPUs (AMD EPYC).", "Our DFT code, r²SCAN single point with band energies (8 atoms, 245 k-points, bands at 4 k-points): 9 s on 4 vCPUs (AMD EPYC).", "Our DFT code, r²SCAN DFPT Γ-point phonons, permittivity and Born charges with their ground state (8 atoms, 5×5×5 k-mesh, further k-points of its own for the field's response): 9 s on 16 vCPUs (AMD EPYC).", "pydefect, finite-size charge corrections, 9 runs: 2 to 3 s each on 4 vCPUs (AMD EPYC), summing to 21 s.", "Its runs, timed or not, include those on the perfect crystal, and any on an element, but not those behind its hull of competing phases."]}}